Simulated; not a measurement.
{"formula": "KAgNi2F6", "space_group": "P4/mmm", "property": "refractive index and optical absorption", "method": {"name": "r²SCAN+U by independent particles, moved to HSE06's gap, without excitons, local fields, phonons or spin–orbit coupling", "program": "dft", "known_error": "We have no test on magnets, and in our tests on 54 other crystals with direct gaps over 1.2 eV, it missed the refractive index measured below the gap by 3% on average."}, "notes": ["In a magnet one shift for all transitions is crude, and those within an ion's own shell, which colour many such crystals, are missing.", "The onsets share the error of HSE06's gap. In our tests on 44 magnetic insulators of 3d metals, HSE06 missed the measured gap, mostly an edge of absorption, by 0.7 eV on average, and was usually too wide.", "The remaining notes are on the crystal's structure and ground state.", "In our tests on five chlorides and bromides, the gap in r²SCAN with a U was up to 1.5 eV too narrow. We have tested no fluoride, whose gap may be several eV too narrow.", "r²SCAN+U can choose the wrong magnetic order, or give one to a crystal that really has none."], "structure": {"cell": {"a": 3.978, "c": 7.951}, "sites": [["K", "1a", 0, 0, 0], ["Ag", "1b", 0, 0, 0.5], ["Ni", "2h", 0.5, 0.5, 0.2525], ["F", "1c", 0.5, 0.5, 0], ["F", "1d", 0.5, 0.5, 0.5], ["F", "4i", 0, 0.5, 0.2549]], "relaxed_in": "r²SCAN+U (U = 2.4 eV on Ni)", "starting_structure": "a calculated one, made by putting other elements into a structure from the Materials Project or the Crystallography Open Database and relaxing it with the learned potential PET-OMat"}, "values": {"refractive_index_at_long_wavelengths": 1.59, "electronic_permittivity": 2.54, "refractive_index_at_589_nm": 1.61, "birefringence_at_long_wavelengths": 0.002, "birefringence_at_589_nm": 0.003, "abbe_number": 56, "onset_of_direct_absorption_at_1_per_μm_eV": 5.4, "onset_above_band_gap_eV": 0.63, "onset_of_direct_absorption_at_10_per_μm_eV": 6.85, "direct_absorption_at_589_nm_per_μm": 0, "efficiency_of_an_ideal_solar_cell_0.5_μm_thick_by_direct_absorption_percent": 0.0}, "ground_state": {"method": "r²SCAN+U", "program": "dft", "energy_above_hull_meV_per_atom": 14, "magnetic_order": "antiferromagnetic"}, "notes_on_the_results": {"notes": ["Every transition is moved up by 1.12 eV, which makes the least direct gap 4.78 eV, as in HSE06. That is also its band gap, to within 0.02 eV.", "The transition across r²SCAN+U's least direct gap is forbidden or nearly so: its Kane energy 2|p|²/m is under 0.01 eV. The first transition at that point whose mean Kane energy is 1 eV or more lies 2.03 eV higher.", "Direct absorption that is under 1 per μm, but can still matter in a thick piece, begins at the least direct gap of 4.78 eV.", "Some polarisation reaches 1 per μm at 5.34 eV, and at 5.64 eV all of them do, a spread of 0.30 eV. By axis, it is first reached at 5.34 eV across c and 5.64 eV along c.", "Up to 12 eV, the mean ε₂, smoothed by 0.1 eV, has peaks of 3.9 at 7.1 eV, 1.8 at 10.6 eV and 2.1 at 11.6 eV."]}, "run_times": {"this_property": ["HSE06 single point (20 atoms, 32 k-points, spin-polarised): 32 s on 16 vCPUs (AMD EPYC).", "r²SCAN+U single point with independent-particle optics (20 atoms, 150 k-points, 75-point k-mesh for the optics, 183 bands, k·p interpolation between the k-points, spin-polarised): 73 s on 16 vCPUs (Intel Xeon).", "r²SCAN+U single point with independent-particle optics (20 atoms, 150 k-points, 1 k-point for the optics, 54 empty bands, spin-polarised): 20 s on 16 vCPUs (AMD EPYC).", "Together these used 33 vCPU-minutes."]}}